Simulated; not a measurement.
{"formula": "VMoO5", "space_group": "P4/n", "property": "shifts of the vibrations at Γ with pressure", "method": {"name": "harmonic modes at Γ, from force constants by displacements in r²SCAN+U+rVV10, in cells with 2% less and more volume, with the shape and atoms relaxed, in the same magnetic order", "program": "The DFT code, with our own scripts for the modes and their slopes", "known_error": "We haven't tested a magnet's slopes against measurement, but in 14 insulators without moments, half of 62 measured slopes, all under 10 cm⁻¹ per GPa, were met within 0.4."}, "notes": ["A Grüneisen parameter is −d ln ν/d ln V, and a slope is that times the frequency over the bulk modulus, both at zero pressure and 0 K.", "In our tests, two codes' Grüneisen parameters differed by up to 0.15 for lines above 170 cm⁻¹, and mostly by up to 0.4 for those from 90 to 150, and none under 90 was compared. For a line near 90 cm⁻¹ that pressure softens fast, they were −5.9 and −4.4.", "Polar modes are taken at their transverse frequencies.", "The remaining notes are on the crystal's structure and ground state.", "A real form can lie above another if it is made at high pressure or temperature. DFT can also misrank two forms, as r²SCAN puts rutile above anatase, and hcp Co above bcc.", "r²SCAN+U+rVV10 can choose the wrong magnetic order, or give one to a crystal that really has none.", "A U can give moments to a compound with one d electron that really has none, as it does the metal SrVO₃, and VO₂, whose ions really pair."], "structure": {"origin_choice": 2, "cell": {"a": 6.552, "c": 4.127}, "sites": [["V", "2c", 0.25, 0.25, 0.3434], ["Mo", "2a", 0.25, 0.75, 0], ["O", "2c", 0.25, 0.25, 0.7325], ["O", "8g", 0.0367, 0.6911, 0.7563]], "relaxed_in": "r²SCAN+U+rVV10 (U = 1 eV on V and 2.7 eV on Mo)", "starting_structure": "a measured one from the Crystallography Open Database"}, "values": {"highest_mode_slope_cm-1_per_GPa": -2.9, "highest_mode_gruneisen_parameter": -0.1, "least_gruneisen_parameter_of_modes_from_50_cm-1": -0.59, "modes": [{"frequency_cm-1": 118, "symmetry": "Eg", "allowed_in": "Raman", "gruneisen_parameter": 0.1, "slope_cm-1_per_GPa": 0.5, "kinetic_energy_and_motion": "Mo 40%, O 33%, V 27%"}, {"frequency_cm-1": 125, "symmetry": "Bg", "allowed_in": "Raman", "gruneisen_parameter": 1.2, "slope_cm-1_per_GPa": 4.3, "kinetic_energy_and_motion": "Mo 60%, O 40%"}, {"frequency_cm-1": 146, "symmetry": "Ag", "allowed_in": "Raman", "gruneisen_parameter": 3.2, "slope_cm-1_per_GPa": 14.1, "kinetic_energy_and_motion": "O 77%, V 23%"}, {"frequency_cm-1": 184, "symmetry": "Eg", "allowed_in": "Raman", "gruneisen_parameter": 1.96, "slope_cm-1_per_GPa": 10.9, "kinetic_energy_and_motion": "O 72%, Mo 20%"}, {"frequency_cm-1": 212, "symmetry": "Eu", "allowed_in": "infrared", "gruneisen_parameter": 0.48, "slope_cm-1_per_GPa": 3.0, "kinetic_energy_and_motion": "O 77%"}, {"frequency_cm-1": 229, "symmetry": "Ag", "allowed_in": "Raman", "gruneisen_parameter": 1.11, "slope_cm-1_per_GPa": 7.6, "kinetic_energy_and_motion": "V 52%, O 48%"}, {"frequency_cm-1": 237, "symmetry": "Au", "allowed_in": "infrared", "gruneisen_parameter": -0.41, "slope_cm-1_per_GPa": -2.9, "kinetic_energy_and_motion": "V 38%, O 36%, Mo 25%"}, {"frequency_cm-1": 246, "symmetry": "Eg", "allowed_in": "Raman", "gruneisen_parameter": 1.27, "slope_cm-1_per_GPa": 9.4, "kinetic_energy_and_motion": "O 87%"}, {"frequency_cm-1": 252, "symmetry": "Eu", "allowed_in": "infrared", "gruneisen_parameter": 1.15, "slope_cm-1_per_GPa": 8.7, "kinetic_energy_and_motion": "O 92%"}, {"frequency_cm-1": 281, "symmetry": "Bu", "allowed_in": "neither Raman nor infrared", "gruneisen_parameter": 0.44, "slope_cm-1_per_GPa": 3.7, "kinetic_energy_and_motion": "O 100%"}, {"frequency_cm-1": 285, "symmetry": "Au", "allowed_in": "infrared", "gruneisen_parameter": 0.1, "slope_cm-1_per_GPa": 0.9, "kinetic_energy_and_motion": "O 84%, V 16%"}, {"frequency_cm-1": 312, "symmetry": "Eu", "allowed_in": "infrared", "gruneisen_parameter": 0.2, "slope_cm-1_per_GPa": 1.8, "kinetic_energy_and_motion": "O 70%, V 19%"}, {"frequency_cm-1": 313, "symmetry": "Eg", "allowed_in": "Raman", "gruneisen_parameter": 0.04, "slope_cm-1_per_GPa": 0.3, "kinetic_energy_and_motion": "O 87%"}, {"frequency_cm-1": 316, "symmetry": "Bg", "allowed_in": "Raman", "gruneisen_parameter": -0.45, "slope_cm-1_per_GPa": -4.2, "kinetic_energy_and_motion": "O 78%, Mo 22%"}, {"frequency_cm-1": 369, "symmetry": "Bu", "allowed_in": "neither Raman nor infrared", "gruneisen_parameter": 0.9, "slope_cm-1_per_GPa": 10.0, "kinetic_energy_and_motion": "O 100%"}, {"frequency_cm-1": 394, "symmetry": "Ag", "allowed_in": "Raman", "gruneisen_parameter": 0.69, "slope_cm-1_per_GPa": 8.2, "kinetic_energy_and_motion": "O 99%"}, {"frequency_cm-1": 401, "symmetry": "Au", "allowed_in": "infrared", "gruneisen_parameter": 0.44, "slope_cm-1_per_GPa": 5.2, "kinetic_energy_and_motion": "O 81%, Mo 19%"}, {"frequency_cm-1": 404, "symmetry": "Bg", "allowed_in": "Raman", "gruneisen_parameter": 0.64, "slope_cm-1_per_GPa": 7.8, "kinetic_energy_and_motion": "O 98%"}, {"frequency_cm-1": 407, "symmetry": "Eu", "allowed_in": "infrared", "gruneisen_parameter": 0.45, "slope_cm-1_per_GPa": 5.5, "kinetic_energy_and_motion": "V 48%, O 45%"}, {"frequency_cm-1": 423, "symmetry": "Eg", "allowed_in": "Raman", "gruneisen_parameter": 0.32, "slope_cm-1_per_GPa": 4.1, "kinetic_energy_and_motion": "V 51%, O 43%"}, {"frequency_cm-1": 817, "symmetry": "Eu", "allowed_in": "infrared", "gruneisen_parameter": -0.07, "slope_cm-1_per_GPa": -1.8, "kinetic_energy_and_motion": "O 80%, Mo 20%"}, {"frequency_cm-1": 827, "symmetry": "Bg", "allowed_in": "Raman", "gruneisen_parameter": 0.09, "slope_cm-1_per_GPa": 2.3, "kinetic_energy_and_motion": "O 84%, Mo 16%"}, {"frequency_cm-1": 836, "symmetry": "Eg", "allowed_in": "Raman", "gruneisen_parameter": 0.04, "slope_cm-1_per_GPa": 1.1, "kinetic_energy_and_motion": "O 80%, Mo 20%"}, {"frequency_cm-1": 908, "symmetry": "Au", "allowed_in": "infrared", "gruneisen_parameter": -0.32, "slope_cm-1_per_GPa": -8.7, "kinetic_energy_and_motion": "O 81%"}, {"frequency_cm-1": 928, "symmetry": "Ag", "allowed_in": "Raman", "gruneisen_parameter": -0.59, "slope_cm-1_per_GPa": -16.3, "kinetic_energy_and_motion": "O 79%, V 21%; stretches V–O"}, {"frequency_cm-1": 950, "symmetry": "Bu", "allowed_in": "neither Raman nor infrared", "gruneisen_parameter": -0.01, "slope_cm-1_per_GPa": -0.4, "kinetic_energy_and_motion": "O 100%"}, {"frequency_cm-1": 953, "symmetry": "Au", "allowed_in": "infrared", "gruneisen_parameter": -0.43, "slope_cm-1_per_GPa": -12.2, "kinetic_energy_and_motion": "O 83%; stretches V–O"}, {"frequency_cm-1": 963, "symmetry": "Ag", "allowed_in": "Raman", "gruneisen_parameter": -0.1, "slope_cm-1_per_GPa": -2.9, "kinetic_energy_and_motion": "O 99%"}], "bulk_modulus_GPa": 33, "percent_change_of_axes_for_1_percent_of_volume": {"a": 0.12, "c": 0.76}}, "ground_state": {"method": "r²SCAN+U+rVV10", "program": "dft", "energy_above_hull_meV_per_atom": 21, "magnetic_order": "antiferromagnetic"}, "notes_on_the_results": {"notes": ["A separate calculation of its harmonic spectrum, by frozen waves, found no imaginary mode at its own wavevectors.", "The remaining notes are on the crystal's structure and ground state.", "The crystal lies 21 meV per atom above another structure of this formula, one from our own calculations in space group P4/n too but with its atoms arranged differently."]}, "run_times": {"this_property": ["r²SCAN+U+rVV10 relaxation in a fixed cell, 5 runs (14 atoms, 192 k-points, spin-polarised): from 20 s (2 steps) to 38 s (3 steps) on 16 vCPUs, summing to 2.5 min.", "r²SCAN+U+rVV10 finite-difference Γ-point phonons with their ground state, 3 runs (14 atoms, 80 k-points, spin-polarised): 12 to 14 min each on 16 vCPUs (AMD EPYC), summing to 40 min.", "Together these used 11 vCPU-hours."]}}